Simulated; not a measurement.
{"formula": "Sr2MgPtO6", "space_group": "R-3", "property": "quasiparticle band gap", "method": {"name": "G₀W₀ from HSE06, without phonons or spin–orbit coupling", "program": "VASP 6.6.1", "known_error": "We have no test on such magnets, and in our tests on 15 magnetic insulators of 3d metals, G₀W₀ from HSE06 was within 0.45 eV of the measured gap, mostly an optical one, in five of divalent manganese, and 0.8 to 1.8 eV too wide in the others, but in one more, which r²SCAN leaves nearly without a gap, it was 1.1 eV too narrow."}, "notes": ["The remaining notes are on the crystal's structure and ground state.", "Without a U, r²SCAN can turn an insulating oxide or halide with moments into a metal.", "The magnetic orders were compared without spin–orbit coupling, which is strong on Pt, and can change which is lowest.", "r²SCAN can give a metal moments that are too large, or that the real one lacks, and can choose the wrong order."], "caution": "The crystal's structure or ground state is in some doubt; see the notes after the results.", "structure": {"cell": {"a": 5.608, "c": 13.559}, "sites": [["Sr", "6c", 0, 0, 0.25], ["Mg", "3a", 0, 0, 0], ["Pt", "3b", 0, 0, 0.5], ["O", "18f", 0.0088, 0.4626, 0.2485]], "relaxed_in": "r²SCAN", "starting_structure": "a calculated one from the Open Quantum Materials Database"}, "values": {"band_gap_eV": null}, "ground_state": {"method": "r²SCAN", "program": "our DFT code", "energy_above_hull_meV_per_atom": 0, "band_gap_eV": 0.0, "band_gap_with_spin_orbit_eV": 0.0, "magnetic_order": "ferromagnetic", "kind_of_order_is_decided_in_this_method": false}, "notes_on_the_results": {"notes": ["G₀W₀ gives no result, since VASP's run in HSE06 ended with no gap, and so would screen the crystal as a metal. The ground state has a gap, so that run settled in another state.", "The remaining notes are on the crystal's structure and ground state.", "The magnetic order is undecided, since the lowest states are too close to rank with confidence.", "By the formula's charges, its Pt has four 5d electrons, and in an octahedron spin–orbit coupling usually leaves such an ion with no moment (J = 0). So the real crystal may well have no moments on Pt, and no order of them. In our tests K₂OsBr₆ and Ba₂YIrO₆ kept their moments even with the coupling, though both are really non-magnetic (Warzanowski et al., doi:10.1103/PhysRevB.108.125120, 2023; and Hammerath et al., arXiv:1707.06027, 2017)."]}, "run_times": {"this_property": ["Our DFT code, HSE06 single point with band energies, 2 runs (10 atoms, 5×5×5 k-mesh, spin-polarised): 53 s (bands at 3 k-points) and 59 s (bands at 10 k-points) on 16 vCPUs (AMD EPYC).", "Our DFT code, PBEsol+U single point, 4 runs (10 atoms, 3×3×3 k-mesh, spin-polarised): 6 to 9 s each on 4 vCPUs (AMD EPYC), summing to 30 s.", "Our DFT code, PBEsol+U search for the lowest filling of the orbitals (10 atoms, 3×3×3 k-mesh, spin-polarised, light settings): 31 s on 4 vCPUs (AMD EPYC).", "Our DFT code, HSE06 single point with band energies (10 atoms, 5×5×5 k-mesh, bands at 10 k-points, spin-polarised): 3.8 min on 16 vCPUs (AMD EPYC)."]}}